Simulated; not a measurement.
{"formula": "YHf2Ga4", "space_group": "I4/mmm", "property": "optical response and colour of a metal", "method": {"name": "r²SCAN", "program": "dft", "known_error": "In our tests on 21 metals, its reflectance near 633 nm missed the measured one by 4 percentage points in the median, but by 19 to 28 in copper, TiN and AuAl₂, and in an earlier test by 38 in VN."}, "notes": ["The spectrum is that of independent particles, without local fields or spin–orbit coupling. The free electrons' damping isn't calculated, but taken as 0.1 eV. The transitions between bands are smeared by 0.1 eV, and their lifetimes, which would smooth peaks and dips, are left out.", "A reflectance is a flat surface's at normal incidence, and the colour is that of its mirror reflection in daylight. They and ε are means over polarisations. The film is free-standing and has that mean ε, and the sunlight is AM1.5G. The sphere is far smaller than the wavelength, and a value for a range is a mean over photon energy. The dip is the lowest clear local minimum from 390 to 750 nm, and its place is only rough.", "The lowest plasmon is taken as the first energy at which ε₁ rises through zero with an ε₂ under 2, or under 5 if that zero is sharp. The strongest peak of energy loss can lie far higher. Over 8 eV ε₁ often grazes zero, so the plasmon can be many eV wide, and another zero could have counted. Its energy hasn't been tested against measurement."], "values": {"unscreened_plasma_energy_of_free_electrons_eV": 4.16, "least_unscreened_plasma_energy_over_polarisations_eV": 3.61, "polarisation_of_plasmon_and_onset": "along c", "lowest_plasmon_eV": 14.85, "interband_onset_eV": null, "reflectance_percent": {"450 nm": 50, "550 nm": 47, "633 nm": 44, "650 nm": 46}, "permittivity_at_633_nm": {"ε1": 4.3, "ε2": 13}, "dip_in_reflectance": {"wavelength_nm": 620, "reflectance_percent": 43}, "interband_ε2": {"0.5 eV": 55, "0.75 eV": 43, "1 eV": 23, "1.25 eV": 21, "1.5 eV": 20, "2 eV": 13, "3 eV": 14, "5 eV": 9.3}, "colour_CIELAB": {"L*": 74, "a*": -2, "b*": -3, "C*": 4}, "sunlight_absorbed_by_an_opaque_piece_percent": 46, "daylight_through_a_10_nm_film_percent": 27, "width_of_hyperbolic_range_eV": 0.0, "absorption_of_a_small_sphere_in_water_um2_per_um3": {"400 to 700 nm": 14, "700 to 1350 nm": 6.6}, "mean_interband_ε2_from_800_to_2500_nm": 31}, "structure": {"cell": {"a": 6.815, "c": 5.838}, "sites": [["Y", "2a", 0, 0, 0], ["Hf", "4d", 0, 0.5, 0.25], ["Ga", "8h", 0.3067, 0.3067, 0]], "relaxed_in": "r²SCAN", "starting_structure": "a calculated one from the Alexandria database"}, "ground_state": {"method": "r²SCAN", "program": "dft", "energy_above_hull_meV_per_atom": 116, "magnetic_order": "none"}, "notes_on_the_results": {"notes": ["The free electrons' plasma energy is 4.16 eV (3.6 across c and 5.1 along c). The plasmon is given for light polarised along c, where the crystal conducts best. That polarisation's ε₁ first rises through zero at 1.99 eV, but with an ε₂ of 13 that is too damped to count as a plasmon. The lowest zero that is sharp, or has little loss, is the plasmon at 14.85 eV.", "Up to 8 eV, the mean ε₂ of the transitions between bands has a local peak of 19 at 2.5 eV. For light polarised along c, the ε₂ of the transitions between bands is already over 1 at 0.3 eV, the lowest energy that is looked at, so no onset is given. A clear window, in which it stays under 1 just above the plasmon, is looked for only where the plasmon lies under 5 eV.", "At 633 nm, by axis, ε is 7.3 + 13i across c and −1.6 + 13i along c. Depending on the polarisation, it reflects 41% across c and 49% along c, a contrast of 8 points.", "Between 0.5 and 5 eV, a small sphere of it in water absorbs with its most prominent peak at 1.92 eV, where its cross-section for each volume is 12 μm² per μm³ and ε is −3.9 + 13i for the polarisation that absorbs most. By 5 eV that cross-section has risen further, to 52. The sphere's plasmon needs ε₁ near −3.5 and a small ε₂.", "From 2.46 eV to 3.07 eV, ε₁ is negative for one polarisation and positive for another, and that is the widest of several such stretches. But to count as hyperbolic it has to be larger in size than ε₂ in both, and no such range is 0.05 eV wide. Within that stretch it comes nearest at 2.56 eV, where ε is 4.5 + 18i across c and −1.4 + 18i along c."]}, "run_times": {"this_property": ["r²SCAN single point with independent-particle optics (7 atoms, 8×8×8 k-mesh, 114 bands, k·p interpolation between the k-points): 80 s on 4 vCPUs (Intel Xeon)."]}}